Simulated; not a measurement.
{"property": "XPS core-level shifts at a defect", "host": "Hf₀.₅Zr₀.₅O₂ in hafnia's polar orthorhombic form, with Hf and Zr in alternate (001) planes", "formula": "HfZrO4", "space_group": "Pc", "defect": "F on a site of O next to N on a site of O", "symbol": "F_O–N_O(+2)", "charge": 2, "series": ["Core-level shifts of F in Hf₀.₅Zr₀.₅O₂ in hafnia's polar orthorhombic form, with Hf and Zr in alternate (001) planes", "Core-level shifts of N in Hf₀.₅Zr₀.₅O₂ in hafnia's polar orthorhombic form, with Hf and Zr in alternate (001) planes", "Core-level shifts of the host's atoms around a guest on a site of O next to N on a site of O in Hf₀.₅Zr₀.₅O₂ in hafnia's polar orthorhombic form, with Hf and Zr in alternate (001) planes"], "method": "Every value is calculated by DFT, and not measured, in the plane-wave PAW program VASP 6.6.1. The cell has 144 sites, on a lattice from r²SCAN in our DFT code, with one mean-value k-point, a cutoff of 410 eV and the PAW files F, Hf_sv_GW, N, O and Zr_sv. The start is the lowest state of this charge in an earlier search of many sites, shapes and spins, in r²SCAN and HSE06. Its relaxation is in the meta-GGA r²SCAN, as a closed shell. That state's bonds, charges and core levels are used to choose at most three atoms, within 5.5 Å of the defect. On that structure, r²SCAN, the screened hybrid HSE06 and the GGA PBEsol give each one's binding energy as the difference of two total energies (ΔSCF), without and with a whole core hole. Its electron leaves the cell, the valence electrons relax, and the atoms and the other core electrons are held. The hole has no spin, and there is no spin–orbit coupling. Such an energy holds a constant of the PAW file, so only its shift is given, from a reference in the same supercell. Our own code aligns each cell with the perfect one by its far atoms' core levels, and takes out the potential of a charged defect's images, as Kumagai and Oba's point charges (Phys. Rev. B 89, 195205) in the crystal's calculated static permittivity. Bader charges are from critic2, with the smooth valence density summed in the whole density's basins, so they can differ from all-electron ones. The warm-ups start from neutral atoms' density, which in a charged cell draws a harmless warning from VASP's mixer (BRMIX).", "definitions": "A positive shift is to a higher binding energy. It's that between two peaks of one sample, with one Fermi level, in the limit of few defects. A defect that moves the Fermi level also moves all the peaks together, which isn't counted. A charged defect's own potential is counted, with no screening by free carriers or by a nearby defect of the other sign. The initial-state part is from the Kohn–Sham core level in the ground state, and the screening part is the rest, which is negative where the electrons screen the hole better than at the reference. The final state is the one that an SCF with a closed shell reached, and there are no satellites, widths or intensities. Few atoms lie beside a dilute defect, so a shift doesn't show that its peak could be seen. A small v is a vacancy.", "lab_check": "This method missed its lab check, whose mark was a mean miss of 25%. On 36 shifts of a host's atom with one or two known bonds changed, r²SCAN's mean miss was 0.63 eV, or 56% of the measured shifts' mean size (59% in HSE06 and 52% in PBEsol). Of the 34 that were measured at 0.3 eV or more, it gave 33 the right sign and 1 almost no shift, but it gave the smaller shift of Si–H in silicon the wrong sign. All are lines of O, C, Si, Ge or As, so no metal's line was checked, and none was measured at a lone defect in a bulk crystal. They are of the same bond at a surface, at an interface or in a film, where its strain, screening and charge differ. Our shift was too large in 13 of the 14 where our defect was charged (mostly O–H), and too small in 15 of the 22 where it was neutral. On 6 shifts between two forms of a guest, mostly in heavily doped or implanted samples, r²SCAN's mean miss was 2.55 eV (89%), with every sign right. Most of that miss is from two shifts in SiO₂ between forms of opposite charge, which it made about 2.5 times too large.", "known_error": "In our tests in r²SCAN, a cell about twice as large moved 35 shifts at 16 charged defects by a mean 0.02 eV (1.5% of their mean size) and at most 0.08, and 12 shifts at 6 neutral ones by a mean 0.04 eV (6%) and at most 0.15, at a deep defect in silicon. A cutoff of 600 eV with harder PAW files for the light elements moved 20 shifts by a mean 0.01 eV (0.7%). Like atoms' core levels in the perfect cells differ by up to 0.04 eV, and mostly by under 0.01, so a shift of under 0.1 eV means little. Searching 61 defects again, with three times the random moves, found a lower state at 7 of their 183 stable charges (4%).", "lines": [{"line": "F 1s", "atom": "F1", "which": "the defect's own F", "neighbours_in_r²SCAN": "2 Hf at 2.15 to 2.23 Å, 1 Zr at 2.38 Å and 4 O at 2.51 to 2.71 Å", "Bader_charge_in_r²SCAN_e": -0.8, "against": "the line of F_O(+1) in the same crystal", "shift_eV": {"r²SCAN": -0.02, "HSE06": -0.02, "PBEsol": -0.02}, "agreement_between_methods": "The three methods agree that it's within 0.1 eV of zero. They span 0.00 eV.", "parts_in_r²SCAN_eV": {"initial_state": -0.02, "screening": 0.0}, "alignment_and_images_included_in_r²SCAN_eV": 0.14, "reference_sites_in_r²SCAN": [{"neighbours": "2 Hf at 2.14 to 2.28 Å, 1 Zr at 2.32 Å and 5 O at 2.49 to 2.73 Å", "Bader_charge_e": -0.81}]}, {"line": "N 1s", "atom": "N2", "which": "the defect's own N", "neighbours_in_r²SCAN": "1 O at 1.55 Å, 2 Zr at 2.16 to 2.17 Å and 1 Hf at 2.30 Å", "Bader_charge_in_r²SCAN_e": -0.98, "against": "the line of N_O(-1) in the same crystal", "shift_eV": {"r²SCAN": 2.98, "HSE06": 3.05, "PBEsol": 2.81}, "agreement_between_methods": "The three methods agree on the sign. They span 0.24 eV, or 8% of their mean size.", "parts_in_r²SCAN_eV": {"initial_state": 2.69, "screening": 0.29}, "alignment_and_images_included_in_r²SCAN_eV": 0.41, "reference_sites_in_r²SCAN": [{"neighbours": "2 Hf at 2.09 to 2.18 Å, 2 Zr at 2.10 to 2.17 Å and 4 O at 2.57 to 2.69 Å", "Bader_charge_e": -1.66}]}, {"line": "Zr 3d", "atom": "Zr6", "which": "the Zr whose bonds the defect changes most, or one of several such, which is on or near a site of its own, 2.2 Å from the nearest part of the defect", "neighbours_in_r²SCAN": "5 O at 2.04 to 2.12 Å, 1 N at 2.17 Å and 1 F at 2.38 Å", "Bader_charge_in_r²SCAN_e": 2.6, "against": "the line of Zr in the perfect crystal", "shift_eV": {"r²SCAN": 0.11, "HSE06": 0.11, "PBEsol": 0.12}, "agreement_between_methods": "The three methods agree on the sign. They span 0.01 eV, or 9% of their mean size.", "parts_in_r²SCAN_eV": {"initial_state": 0.1, "screening": 0.01}, "alignment_and_images_included_in_r²SCAN_eV": 0.28, "reference_sites_in_r²SCAN": [{"neighbours": "7 O at 2.04 to 2.26 Å", "Bader_charge_e": 2.67}]}], "structure_in_r²SCAN": {"shape": "One F lies on a 3-fold site of O, with 2 Hf at 2.15 to 2.23 Å, 1 Zr at 2.38 Å and 4 O at 2.51 to 2.71 Å. One N lies 0.40 Å from a 3-fold site of O, with 1 O at 1.55 Å, 2 Zr at 2.16 to 2.17 Å and 1 Hf at 2.30 Å. Those two atoms are 2.84 Å apart. Of the host's other atoms, these have drawn apart: Zr–O from 2.16 to 3.07 Å. The site of O that holds F is of kind 3 of 4, which has 2 Hf at 2.04 to 2.13 Å and 1 Zr at 2.17 Å in the perfect crystal. The site of O that holds N is of kind 4 of 4, which has 2 Zr at 2.04 to 2.16 Å and 1 Hf at 2.13 Å in the perfect crystal.", "largest_force_eV_per_Å": 0.03, "triplet_above_the_closed_shell_at_this_structure_and_k_point_eV": 3.32, "nearest_and_most_shifted_atoms": {"columns": "atom, x, y and z (Å from the defect's middle), Bader charge (e), and initial-state shift (eV; F 1s, Hf 4f, N 1s, O 1s and Zr 3d) from its own site in the perfect crystal, or for one of the defect's own atoms from its reference", "rows": ["F1 0.447 0.085 1.346 -0.80 -0.02", "N2 -0.447 -0.084 -1.346 -0.98 +2.69", "O3 1.038 -0.511 -1.421 -0.92 +2.18", "Hf4 1.369 -1.744 1.987 +2.68 +0.56", "Zr5 -1.660 -1.708 -0.587 +2.64 +0.14", "Zr6 0.997 1.352 -0.592 +2.60 +0.10", "Hf7 -1.421 1.106 2.010 +2.67 +0.43", "Hf8 -1.290 1.057 -3.161 +2.64 +0.32", "O9 -0.308 2.389 0.712 -1.34 +0.56", "O10 2.927 -0.567 1.120 -1.33 +0.51", "O11 -0.097 2.527 -1.882 -1.33 +0.44", "O12 -0.800 0.060 3.734 -1.32 +0.23", "O13 -2.174 -0.600 1.214 -1.32 +0.31", "O14 -0.091 -2.724 -1.896 -1.32 +0.21", "O15 0.362 0.020 -3.959 -1.30 +0.18", "O16 -0.215 -2.572 0.710 -1.34 +0.40", "O17 2.547 2.064 -1.856 -1.34 +0.47", "O18 2.552 -2.785 -1.849 -1.35 +0.44", "O19 5.021 -2.650 0.703 -1.32 +0.49"]}, "references": {"F_O(+1)": "One F lies on a 3-fold site of O, with 2 Hf at 2.14 to 2.28 Å, 1 Zr at 2.32 Å and 5 O at 2.49 to 2.73 Å. The site of O that holds F is of kind 3 of 4, which has 2 Hf at 2.04 to 2.13 Å and 1 Zr at 2.17 Å in the perfect crystal.", "N_O(-1)": "One N lies on a 4-fold site of O, with 2 Hf at 2.09 to 2.18 Å, 2 Zr at 2.10 to 2.17 Å and 4 O at 2.57 to 2.69 Å. The site of O that holds N is of kind 1 of 4, which has 2 Hf at 2.12 to 2.24 Å and 2 Zr at 2.15 to 2.26 Å in the perfect crystal."}, "primitive_cell_Å": ["0.0000 5.0511 0.0000", "-0.0077 0.0000 5.0781", "5.2654 0.0000 -0.0080"], "supercell_matrix": [[-2, 1, -1], [1, -2, -1], [-1, -2, 1]], "nearest_image_Å": 12.5}, "run_times": ["r²SCAN relaxation in VASP, with core levels and a triplet's single point, 3 runs (144 atoms): 876 to 1,362 s each on 16 vCPUs (AMD EPYC).", "r²SCAN relaxation of the perfect cell in VASP, with core levels (144 atoms): 748 s on 16 vCPUs (AMD EPYC).", "r²SCAN single point in VASP, and its Bader charges in critic2, 4 runs (144 atoms): 203 to 322 s each on 16 vCPUs (AMD EPYC, Intel Xeon).", "r²SCAN single points without a core hole and with each, in VASP, from a semilocal warm-up, 5 runs (144 atoms): 449 to 1,071 s each on 16 vCPUs (AMD EPYC, Intel Xeon).", "HSE06 single point without a core hole, in VASP, from a semilocal warm-up, 4 runs (144 atoms): 1,034 to 1,847 s each on 16 vCPUs (AMD EPYC, Intel Xeon).", "HSE06 single point with a core hole, in VASP, from a semilocal warm-up, 10 runs (144 atoms): 953 to 1,571 s each on 16 vCPUs (AMD EPYC, Intel Xeon).", "PBEsol single points without a core hole and with each, in VASP, from a semilocal warm-up, 5 runs (144 atoms): 162 to 577 s each on 16 vCPUs (AMD EPYC, Intel Xeon).", "PBEsol single point without a core hole, in VASP, from a semilocal warm-up (144 atoms): 122 s on 16 vCPUs (AMD EPYC)."]}